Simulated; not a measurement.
{"formula": "SrZnPoO5", "space_group": "C2/c", "property": "spin–orbit splittings at the band edges", "method": {"name": "r²SCAN with spin–orbit coupling", "program": "dft", "known_error": "In our tests on 11 semiconductors with no atom heavier than tellurium, r²SCAN's split-off energies were typically 5% under the measured ones (in Carrier and Wei, arXiv:cond-mat/0403409), while its gaps are usually too narrow, and its spin splittings have had only one test against measurement (Sakano et al., arXiv:1205.3005)."}, "notes": ["The bands, and so the gap, were made self-consistent with spin–orbit coupling, with no atom moved.", "The crystal has an inversion, which with time reversal keeps every level twofold, so no band's spins are split.", "Coordinates of k are in the reciprocal axes of the conventional cell.", "The remaining notes are on the crystal's structure and ground state.", "Nearly all the compounds of Po from which the hull is built are copies of like elements' compounds, so a missing competing phase is likelier than usual.", "The gap of an oxide of Zn, Cd, In or tetravalent Sn in r²SCAN is often half the real one."], "values": {"r²SCAN_gap_without_the_coupling_eV": 1.06, "r²SCAN_gap_with_the_coupling_eV": 1.09, "valence_top_at": "zone-boundary point k = (0.5, 0.5, 0)", "conduction_bottom_at": "Γ", "valence_spin_splitting_meV": 0, "valence_spin_splitting_coefficient_α_eV_Å": 0, "conduction_spin_splitting_meV": 0, "conduction_spin_splitting_coefficient_α_eV_Å": 0}, "structure": {"cell": {"a": 6.974, "b": 9.584, "c": 7.723, "beta": 114.16}, "sites": [["Sr", "4e", 0, 0.3353, 0.25], ["Zn", "4e", 0, 0.6915, 0.25], ["Po", "4a", 0, 0, 0], ["O", "4e", 0, 0.0757, 0.25], ["O", "8f", 0.0998, 0.1979, 0.5941], ["O", "8f", 0.1944, 0.4462, 0.9193]], "relaxed_in": "r²SCAN", "starting_structure": "a guess, made by putting other elements into another crystal's structure, with its cell estimated from like compounds, by learned potentials and a fit to DFT's volumes"}, "ground_state": {"method": "r²SCAN", "program": "dft", "energy_above_hull_meV_per_atom": 18, "magnetic_order": "none"}, "notes_on_the_results": {"notes": ["Without the coupling, neither edge is a threefold level that lies clear of the other bands, so no split-off energy is given."]}, "run_times": {"this_property": ["r²SCAN+SOC single point with band energies (16 atoms, 45 k-points, with a search for the band edges over many further k-points): 7.6 min on 16 vCPUs (Intel Xeon)."]}}